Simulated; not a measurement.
{"formula": "Mg4Au5Ga", "space_group": "P4/mmm", "property": "electric field gradients and quadrupole couplings", "method": {"name": "r²SCAN", "program": "dft", "known_error": "These runs use's own PAW data, which differ from the ground state's."}, "notes": ["The gradients are for atoms at rest. Vzz is the tensor's principal value of largest size. A coupling is the size of eQVzz/h, for the isotope's tabulated quadrupole moment Q (Stone, IAEA, INDC(NDS)-0833, 2021). A site's number counts its element's sites in the structure's order.", "Spin–orbit coupling is left out, which can move the gradients at and beside Au. In our tests it moved some heavy elements' by next to nothing, and Bi's in Bi₂Se₃ by over half."], "caution": "Some of these results are doubtful; see the notes after them.", "structure": {"cell": {"a": 3.312, "c": 15.879}, "sites": [["Mg", "2g", 0, 0, 0.1012], ["Mg", "2g", 0, 0, 0.3026], ["Au", "1c", 0.5, 0.5, 0], ["Au", "2h", 0.5, 0.5, 0.2021], ["Au", "2h", 0.5, 0.5, 0.4018], ["Ga", "1b", 0, 0, 0.5]], "relaxed_in": "r²SCAN", "starting_structure": "a calculated one from the Alexandria database"}, "values": {"sites": {"Mg1": {"Vzz_1e21_V_per_m2": -0.11, "asymmetry": 0.0, "isotope": "25Mg", "quadrupole_coupling_size_MHz": 0.531, "highest_NQR_line_MHz": 0.159}, "Mg2": {"Vzz_1e21_V_per_m2": 0.16, "asymmetry": 0.0, "isotope": "25Mg", "quadrupole_coupling_size_MHz": 0.776, "highest_NQR_line_MHz": 0.233}, "Au1": {"Vzz_1e21_V_per_m2": -2.17, "asymmetry": 0.0, "Vzz_axis": "along c", "isotope": "197Au", "quadrupole_coupling_size_MHz": 28.7, "highest_NQR_line_MHz": 14.3}, "Au2": {"Vzz_1e21_V_per_m2": -2.6, "asymmetry": 0.0, "Vzz_axis": "along c (towards a neighbouring Au)", "isotope": "197Au", "quadrupole_coupling_size_MHz": 34.4, "highest_NQR_line_MHz": 17.2}, "Au3": {"Vzz_1e21_V_per_m2": -5.72, "asymmetry": 0.0, "Vzz_axis": "along c (towards a neighbouring Au)", "isotope": "197Au", "quadrupole_coupling_size_MHz": 75.7, "highest_NQR_line_MHz": 37.8}, "Ga": {"Vzz_1e21_V_per_m2": -2.66, "asymmetry": 0.0, "isotope": "69Ga", "quadrupole_coupling_size_MHz": 11.0, "highest_NQR_line_MHz": 5.5}}}, "ground_state": {"method": "r²SCAN", "program": "dft", "energy_above_hull_meV_per_atom": 38, "magnetic_order": "none"}, "notes_on_the_results": {"notes": ["At Au1, a coarser mesh of k-points changes the gradient by 15%.", "At Au2, a coarser mesh of k-points changes the gradient by 8%.", "By Löwdin's projections in the DFT code, Au1's d orbitals hold 9.83 electrons, and dxy + dx²−y² − (dxz + dyz)/2 − dz² is 0.00, with z along the axis of Vzz; Au2's d orbitals hold 9.83 electrons, and dxy + dx²−y² − (dxz + dyz)/2 − dz² is 0.00, with z along the axis of Vzz; Au3's d orbitals hold 9.73 electrons, and dxy + dx²−y² − (dxz + dyz)/2 − dz² is −0.01, with z along the axis of Vzz. These counts move charge from anions to cations, so they compare only between sites with like neighbours, and to about 0.03 electron. A positive imbalance makes Vzz more positive, but uneven p orbitals, which aren't counted, often outweigh it.", "The gradient at Au1, Au2 and Au3 is less sure than the known error says. Those of linear gold(I) were 11 to 38% too small, and those of square-planar gold(III) up to 1.9 mm/s off, most of all where the measured one is near zero.", "At Mg1, Mg2 and Ga, a coarser mesh of k-points may change the gradient by up to a quarter, or by 0.04 × 10²¹ V/m² where it is small."]}, "run_times": {"this_property": ["r²SCAN single point with electric field gradients (10 atoms, 2,352 k-points): 2.1 min on 4 vCPUs (Intel Xeon).", "r²SCAN single point with electric field gradients on a coarser k-mesh as a check (10 atoms, 1,176 k-points): 26 s on 4 vCPUs (Intel Xeon).", "r²SCAN single point (10 atoms, 484 k-points): 22 s on 4 vCPUs (AMD EPYC).", "Together these used 12 vCPU-minutes."]}}